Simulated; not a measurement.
{"formula": "Na2LiMoCl6", "space_group": "R3", "property": "band gap", "method": {"name": "HSE06, without phonons or spin–orbit coupling", "program": "dft", "known_error": "In our one test on a magnet of a 4d or 5d metal HSE06's gap was about 2 eV wider than the measured one, and in 44 magnetic insulators of 3d metals it missed by 0.7 eV on average."}, "notes": ["The least direct gap is taken within one spin.", "Excitations within a partly filled d shell can absorb light far below this gap.", "An atomic sphere holds only a third to three quarters of a 4d or 5d ion's spin.", "Coordinates of k are in the reciprocal axes of the conventional cell.", "The remaining notes are on the crystal's structure and ground state.", "The gap in r²SCAN+U may be too narrow, but a U on Mo or W can also open a gap in a crystal that is really a metal.", "r²SCAN+U can choose the wrong magnetic order, or give one to a crystal that really has none."], "caution": "The crystal's structure or ground state is in some doubt; see the notes after the results.", "values": {"band_gap_eV": 3.66, "gap_type": "between opposite spins", "valence_top_at": "zone-boundary point k = (0, 0.5, 1)", "conduction_bottom_at": "zone-boundary point k = (0.5, 0, 0.5)", "least_direct_gap_eV": 3.81, "least_direct_gap_at": "zone-boundary point k = (0, 0.5, 1)", "sizes_of_the_largest_moments_within_atomic_spheres_μB": {"Mo": 2.13}}, "structure": {"cell": {"a": 6.71, "c": 17.554}, "sites": [["Na", "3a", 0, 0, 0], ["Na", "3a", 0, 0, 0.4906], ["Li", "3a", 0, 0, 0.2076], ["Mo", "3a", 0, 0, 0.6945], ["Cl", "9b", 0.0053, 0.3886, 0.4399], ["Cl", "9b", 0.0563, 0.7041, 0.276]], "relaxed_in": "r²SCAN+U (U = 2.7 eV on Mo)", "starting_structure": "a calculated one from the Alexandria database"}, "ground_state": {"method": "r²SCAN+U", "program": "dft", "energy_above_hull_meV_per_atom": 19, "band_gap_eV": 3.62, "magnetic_order": "ferromagnetic", "kind_of_order_is_decided_in_this_method": false}, "notes_on_the_results": {"notes": ["The valence top is in the majority spin, and the conduction bottom in the other.", "The remaining notes are on the crystal's structure and ground state.", "The magnetic order is undecided, since the lowest states are too close to rank with confidence.", "The gap depends on the order: in r²SCAN+U and on the same k-points, another state, with opposed spins and no net moment, has a gap that is 0.10 eV wider."]}, "run_times": {"this_property": ["HSE06 single point with band energies (10 atoms, 3×3×3 k-mesh, bands at 3 k-points, spin-polarised): 45 s on 16 vCPUs (Intel Xeon).", "PBEsol+U single point (10 atoms, 16 k-points, spin-polarised): 6 s on 4 vCPUs (Intel Xeon).", "HSE06 single point (10 atoms, 3×3×3 k-mesh, spin-polarised): 23 s on 16 vCPUs (Intel Xeon).", "Together these used 19 vCPU-minutes."]}}